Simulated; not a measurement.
{"formula": "CaCrSiO5", "space_group": "C2/c", "property": "relaxed structure and formation energy", "method": {"name": "r²SCAN+U (U = 1 eV on Cr)", "program": "dft", "known_error": "On oxides and halides with a U in our tests, it missed measured formation enthalpies by 0.03 eV per atom and volumes by 1% on average. Its competing phases and elements may have used any of our builds. Put on one zero, their energies agreed within 0.13 meV per atom in nine of ten, but about one magnetic run in fifty ended in another state."}, "notes": ["A learned potential took the relaxation's first steps, and DFT finished it. No distortion of lower symmetry was looked for, except any that an order of spins or orbitals brings, so the crystal may be unstable against one.", "The hull is built from a list of measured and predicted phases of these elements, in the same method. Most of those were relaxed by a learned potential and then loosely by DFT, which in a few left the potential's cell as it was.", "The energies of the metals with a U, and of O₂, F₂ and Cl₂, each have a shift that is fitted to measured formation enthalpies.", "A label such as O1 counts that element's sites, in the structure's order.", "The formation energy is relative to fcc Ca, Cr's fitted energy, diamond Si and O₂'s fitted energy.", "Our list of phases has no other structure of this formula, so none was compared.", "r²SCAN+U can choose the wrong magnetic order, or give one to a crystal that really has none."], "caution": "Some of these results are doubtful; see the notes after them.", "values": {"formation_energy_eV_per_atom": -2.879, "energy_above_hull_meV_per_atom": 40, "band_gap_eV": 0.16, "gap_is_direct": false, "least_direct_gap_eV": 0.2, "density_g_per_cm3": 3.77, "volume_Å3_per_atom": 11.02, "magnetic_order": "ferromagnetic", "kind_of_order_is_decided_in_this_method": false, "net_moment_μB_per_formula_unit": 2.0, "dimensions_of_bonding": 3, "is_polar": false, "nearest_neighbours_Å": {"Si–O": 1.63, "Cr–O": 1.79, "Ca–O": 2.35}, "neighbours": {"Ca": "9 O (7 at 2.35 to 2.52 and 2 at 3.15 Å) and 1 Si at 3.03 Å [2 more O at 3.53 Å]", "Cr": "6 O (2 at 1.79, 2 at 1.96 and 2 at 1.99 Å) [CrO₆ octahedron, uneven bonds]", "Si": "4 O (2 at 1.63 and 2 at 1.64 Å) [SiO₄ tetrahedron, angles 103 to 113°]", "O1": "2 Cr at 1.79 Å (147° apart) and 1 Ca at 2.35 Å", "O2": "1 Si at 1.64 Å, 1 Cr at 1.99 Å (Si–O–Cr 126°) and 2 Ca at 2.40 and 2.52 Å", "O3": "1 Si at 1.63 Å, 1 Cr at 1.96 Å (Si–O–Cr 142°) and 2 Ca at 2.39 and 3.15 Å"}, "shortest_distances_of_other_pairs_Å": {"Cr–Si": 3.23, "Ca–Cr": 3.33, "Cr–Cr": 3.43, "Si–Si": 3.84, "Ca–Ca": 3.92}, "lowest_mixture_of_other_formulas": [{"formula": "Ca3Cr2Si3O12", "space_group": "Ia-3d", "share_of_atoms": 0.556, "formation_energy_eV_per_atom": -3.149, "structure_is_from": "the Materials Project"}, {"formula": "CaCrO4", "space_group": "I4_1/amd", "share_of_atoms": 0.25, "formation_energy_eV_per_atom": -2.456, "structure_is_from": "the Materials Project"}, {"formula": "SiO2", "space_group": "P3_221", "share_of_atoms": 0.125, "formation_energy_eV_per_atom": -3.12, "structure_is_from": "the Materials Project"}, {"formula": "Cr2O3", "space_group": "R-3c", "share_of_atoms": 0.069, "formation_energy_eV_per_atom": -2.375, "structure_is_from": "the Materials Project"}], "energy_above_that_mixture_meV_per_atom": 40}, "structure": {"cell": {"a": 6.507, "b": 8.619, "c": 6.867, "beta": 113.72}, "sites": [["Ca", "4e", 0, 0.3314, 0.25], ["Cr", "4a", 0, 0, 0], ["Si", "4e", 0, 0.6831, 0.25], ["O", "4e", 0, 0.0588, 0.25], ["O", "8f", 0.103, 0.2115, 0.6124], ["O", "8f", 0.1873, 0.4348, 0.9119]], "relaxed_in": "r²SCAN+U (U = 1 eV on Cr)", "before_relaxation": {"source": "a calculated one from the Open Quantum Materials Database", "space_group": "C2/c", "cell": {"a": 6.503, "b": 8.661, "c": 6.907, "beta": 113.92}, "sites": [["Ca", "4e", 0, 0.3324, 0.25], ["Cr", "4a", 0, 0, 0], ["Si", "4e", 0, 0.6837, 0.25], ["O", "4e", 0, 0.0662, 0.25], ["O", "8f", 0.106, 0.2122, 0.6141], ["O", "8f", 0.1864, 0.4356, 0.9145]]}}, "notes_on_the_results": {"notes": ["Through its 9 O, Ca shares edges with 4 Ca, 4 Cr and 3 Si, and corners with 2 Cr and 2 Si. Through its 6 O, Cr shares edges with 4 Ca, and corners with 2 Ca, 2 Cr (Cr–O–Cr 147°) and 4 Si. Through its 4 O, Si shares edges with 3 Ca, and corners with 2 Ca and 4 Cr.", "The magnetic order is undecided, since the lowest states are too close to rank with confidence.", "The gap depends on the order: in r²SCAN+U and on the same k-points, another state, with opposed spins and no net moment, has a gap that is 0.10 eV wider.", "Occupations of the d shells' natural orbitals, out of 1 for each spin, with U = 1 eV on Cr: Cr, majority 0.98, 0.84, 0.62, 0.39, 0.34 and minority 0.32, 0.28, 0.17, 0.15, 0.12.", "The electrons with a U may settle in several states, and this is the lowest that a search found in this cell.", "The band gap is indirect, from a point near k = (0.73, 0, −0.54) to a point near k = (0.74, 0, −0.44). At their nearest, the two edges' k-points lie 0.10 Å⁻¹ apart. Both edges of the gap belong to the majority spin. The least direct gap within one spin lies at a point near k = (0.78, 0.02, −0.55). Here k is in the reciprocal axes of the conventional cell.", "In our tests on oxides of tetravalent or pentavalent Cr, so narrow a gap in r²SCAN with a U was typically a quarter of HSE06's. So it may be several times too narrow, though the only one that we could set against measurement was too wide."]}, "run_times": {"relaxation_and_ground_state": ["The learned potential PET-OMat, first guess at the structure, which DFT may not use (16 atoms): 13 s on 4 vCPUs (AMD EPYC).", "r²SCAN+U single point, 16 runs (16 atoms): from 12 s (84 k-points, light settings) to 27 s (96 k-points, spin-polarised, light settings) on 4 vCPUs (AMD EPYC), summing to 4.9 min.", "r²SCAN+U single point, 20 runs (spin-polarised): from 7 s (16 atoms, 100 k-points, light settings) to 37 s (32 atoms, 120 k-points) on 16 vCPUs (AMD EPYC), summing to 5.6 min.", "r²SCAN+U search for the lowest filling of the orbitals, 2 runs (16 atoms, 18 k-points, spin-polarised, light settings): 11 to 24 s each on 4 vCPUs (AMD EPYC).", "r²SCAN+U relaxation, 3 runs (spin-polarised): from 14 s (16 atoms, 120 k-points, 6 steps) to 50 s (32 atoms, 60 k-points, 8 steps) on 16 vCPUs (AMD EPYC), summing to 1.7 min.", "r²SCAN+U single point with band energies, 5 runs (16 atoms, 240 k-points, spin-polarised): from 16 s (bands at 36 k-points) to 28 s (bands at 230 k-points) on 16 vCPUs (AMD EPYC), summing to 1.7 min.", "Together these used 2.8 vCPU-hours."]}}